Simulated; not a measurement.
{"formula": "RbAl2F7", "space_group": "P2/m", "property": "orbital make-up of the electronic states", "method": {"name": "r²SCAN, with Löwdin's projections of the states", "program": "our DFT code", "known_error": "In our tests on 61 crystals, our DFT code and VASP agreed within 0.05 eV on a centre and 1 point on a share nine times in ten, but another choice of orbitals often changes a share by 10 to 60% of itself, and typically moves a centre by 0.1 eV, or by 0.3 for an early metal's d and 0.7 for a metal's p."}, "notes": ["Our DFT code projects the states on free atoms' orbitals, made orthogonal by Löwdin's method, and our own script averages over energy, so counts and shares are approximate.", "A shell's centre is the mean energy of the middle 80% of its filled states, over all its element's atoms, and its marks are the means around their 10% and 90% points. Its count includes its share of the bonds, so a formally empty shell has one too.", "What a shell has below the lowest energy that is counted, as in the 2s bands of N, O and F, is left out, so its count can be short.", "Energies are from the valence-band top, and states are counted down to −12 eV, or −17 for Rb 4p. A shell may have gaps between its marks, so its centre is a mean and needn't be a level. Weight in a distant band can pull a mark far out, and the centre too.", "The shares of the highest filled and the lowest empty state are means over any states that are degenerate with them. Those within 0.3 eV can differ, since a flatter band nearby can outweigh that state.", "These states are calculated without spin–orbit coupling, which would split Rb 4p.", "The remaining notes are on the crystal's structure and ground state.", "The gap of a halide in r²SCAN is typically 25 to 35% too narrow, by our tests."], "caution": "Some of these results are doubtful; see the notes after them.", "structure": {"cell": {"a": 5.811, "b": 3.645, "c": 6.78, "beta": 102.46}, "sites": [["Rb", "1a", 0, 0, 0], ["Al", "2n", 0.3111, 0.5, 0.6073], ["F", "1f", 0, 0.5, 0.5], ["F", "2m", 0.3082, 0, 0.5949], ["F", "2n", 0.2737, 0.5, 0.8511], ["F", "2n", 0.3652, 0.5, 0.3438]], "relaxed_in": "r²SCAN", "starting_structure": "a calculated one from the Alexandria database"}, "values": {"filled_shells": {"Rb 4p": {"electrons_per_atom": 6.0, "centre_eV": -6.61, "lower_mark_eV": -6.9, "upper_mark_eV": -6.3}, "Al 3p": {"electrons_per_atom": 0.5, "centre_eV": -3.68, "lower_mark_eV": -5.4, "upper_mark_eV": -1.5}, "F 2p": {"electrons_per_atom": 5.7, "centre_eV": -2.05, "lower_mark_eV": -4.6, "upper_mark_eV": -0.3}}, "shares_within_0.3_eV_of_the_valence_band_top_percent": {"F 2p": 98, "Al 3p": 1, "the rest": 2}, "shares_within_0.3_eV_of_the_conduction_band_bottom_percent": {"Al 3p": 2, "F 2p": 1, "the rest": 97}, "shares_of_the_highest_filled_state_percent": {"F 2p": 99, "the rest": 1}, "shares_of_the_lowest_empty_state_percent": {"the rest": 99}}, "ground_state": {"method": "r²SCAN", "program": "our DFT code", "energy_above_hull_meV_per_atom": 42, "magnetic_order": "none"}, "notes_on_the_results": {"notes": ["The highest energy at which Rb 4p holds most of the states is −6.25 eV, with no empty range between that and the next filled states.", "The rest of the states lies in shells that aren't named, such as most elements' outer s, or in no orbital, as between the atoms. At the conduction-band bottom it is so large that the named shells are a poor description. Most metals' empty p shells aren't projected on, so their neighbours' counts and shares take in part of that weight."]}, "run_times": {"this_property": ["Our DFT code, r²SCAN single point with density of states (10 atoms, 140 k-points, 1,350-point k-mesh for the density of states): 20 s on 16 vCPUs (Intel Xeon)."]}}